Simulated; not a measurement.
{"formula": "MgBe2Te3", "space_group": "Cc", "property": "point defect", "of": {"defect": "interstitial Be"}, "method": {"name": "DD-RSH-CAM supercell at one k-point, with the atoms held where r²SCAN+rVV10 left them after a search in PBEsol, and corrected for its size", "program": "VASP 6.6.1, with our DFT code for the band gap and the permittivities, and pydefect 0.10.1 for the correction"}, "notes": ["Charges from +2 to −4 were calculated, in a supercell of 48 atoms whose images lie 11.0 Å apart. There, at one mean-value k-point, away from Γ, VASP relaxed 15 defect structures with PBEsol, and then, with r²SCAN+rVV10, the best at each charge that the defect held. A relaxation stops, often at its first step in the second functional, once it is predicted to gain under 4 meV more in the first or 8 meV in the second, and that gain is counted. One that runs out of steps may have up to 50 meV left. The size correction (after Kumagai and Oba) uses a static permittivity of 8.2 to 8.3 by axis.", "Only its likeliest places were calculated, so a lower one may have been missed. Only the nearest neighbours are listed, so longer bonds may be left out.", "The remaining notes are on the crystal's structure and ground state.", "The gap in r²SCAN+rVV10 is typically 20 to 30% too narrow, by our tests.", "With spin–orbit coupling a gap in r²SCAN+rVV10 is usually too narrow, so it needn't be nearer the real one than the gap without."], "caution": "Some of these results are doubtful; see the notes after them.", "values": {"host_band_gap_eV": 3.09, "stable_charges": [2, 0, -2], "further_charges_may_be_stable": true, "transition_levels": [{"charges": "+2/0", "above_valence_band_eV": 1.95, "below_conduction_band_eV": 1.14}, {"charges": "0/-2", "above_valence_band_eV": 2.37, "below_conduction_band_eV": 0.72}]}, "structure": {"cell": {"a": 7.219, "b": 12.614, "c": 7.152, "beta": 108.58}, "sites": [["Mg", "4a", 0, 0.0862, 0], ["Be", "4a", 0.0011, 0.4165, 0.9937], ["Be", "4a", 0.497, 0.2427, 0.9929], ["Te", "4a", 0.3554, 0.3986, 0.0976], ["Te", "4a", 0.3602, 0.233, 0.6262], ["Te", "4a", 0.4034, 0.08, 0.1295]], "relaxed_in": "r²SCAN+rVV10", "starting_structure": "a calculated one from the Alexandria database"}, "ground_state": {"method": "r²SCAN+rVV10", "program": "our DFT code", "energy_above_hull_meV_per_atom": 45, "magnetic_order": "none"}, "notes_on_the_results": {"notes": ["VASP then ran DD-RSH-CAM on five of the defect's structures and on the perfect cell, with the atoms held. Those are the states that were stable in r²SCAN or might become so, and the hybrid hasn't tested any other charge. The valence-band top is the perfect cell's highest level, moved by r²SCAN's step from its k-point to the true top, and the gap of 3.1 eV is DD-RSH-CAM's by our DFT code. These values leave out spin–orbit coupling, which narrows the ground state's gap by 0.26 eV. DD-RSH-CAM's share of exact exchange falls from 100% at short range to 16% at long range, which is the inverse of the crystal's electronic permittivity, and is half way between at 0.4 Å.", "As the Fermi level rises through the gap, the defect's charge goes from +2 to 0, then −2. (+2/0) lies 1.95 eV above the valence-band top and 1.14 eV below the conduction-band bottom. It takes more than one electron at once, but there the charge +1 lies 0.08 eV higher, so near that a negative U isn't shown. (0/−2) lies 2.37 eV above the valence-band top and 0.72 eV below the conduction-band bottom. It takes more than one electron at once (negative U), and there the charge −1 lies 0.31 eV higher.", "Counting from the valence-band top, the study from r²SCAN+rVV10's energies, in HSE06's gap of 2.8 eV, has (+2/0) at 1.73 eV; (0/−2) at 2.17 eV. That puts (+2/0) 1.03 eV and (0/−2) 0.59 eV below HSE06's conduction-band bottom.", "At a charge of +2, it has 4 Te at 2.50 to 2.56 Å, 2 Be at 2.93 to 2.96 Å and 1 Mg at 3.05 Å. At a charge of 0, it has 2 Be at 2.19 to 2.58 Å, 2 Te at 2.41 to 2.63 Å and 1 Mg at 2.68 Å, and one Be atom has moved 0.7 Å towards it. At a charge of −2, it has 2 Be at 2.06 to 2.08 Å, 1 Te at 2.43 Å and 2 Mg at 2.62 to 2.77 Å, and one Mg atom has moved 1.6 Å towards it.", "At a charge of −2 the defect has more electrons than its kind usually holds. The extra electrons may be trapped on the host's atoms beside it, and no run shows whether they would be lower if trapped far away."], "on_the_method": {"known_error": "This sort of defect wasn't checked systematically, but donors' levels deeper than 0.1 eV were 0.4 eV from measured ones on average, and anion vacancies' 0.2 eV."}}, "run_times": {"this_property": ["Our DFT code, r²SCAN DFPT permittivity and Born charges with their ground state (12 atoms, 60 k-points, further k-points of its own for the field's response): 4 s on one H100 GPU.", "Our DFT code, RPA@r²SCAN dielectric matrix at one q-point with its ground state (12 atoms, 3 k-points, 1,287 empty bands, 150 eV screening cutoff): 50 s on 16 vCPUs (AMD EPYC).", "Our DFT code, DD-RSH-CAM single point (12 atoms, 36 k-points): 71 s on 16 vCPUs (AMD EPYC).", "Our DFT code, DD-RSH-CAM's screened stand-in single point with band energies (12 atoms, 36 k-points, bands at 1 k-point): 2.0 min on 16 vCPUs (Intel Xeon).", "Our DFT code, r²SCAN single point, 2 runs (12 atoms): 15 s (36 k-points) and 30 s (135 k-points) on 4 vCPUs (AMD EPYC).", "Our DFT code, r²SCAN single point with band energies (12 atoms, 36 k-points, bands at 79 k-points): 15 s on 16 vCPUs (AMD EPYC).", "Our DFT code, r²SCAN single point with band energies, 2 runs (12 atoms, 36 k-points): 17 s (bands at 8 k-points) and 21 s (bands at 20 k-points) on 4 vCPUs (AMD EPYC).", "Our DFT code, HSE06 single point with band energies (12 atoms, 36 k-points, bands at 1 k-point): 4.2 min on 16 vCPUs (Intel Xeon).", "Our DFT code, r²SCAN single point with band energies (12 atoms, 4×4×4 k-mesh, bands at 4 k-points): 16 s on 4 vCPUs (Intel Xeon 6975P-C).", "Our DFT code, r²SCAN DFPT Γ-point phonons, permittivity and Born charges with their ground state (12 atoms, 60 k-points, further k-points of its own for the field's response): 6.7 min on 4 vCPUs (Intel Xeon Platinum 8488C).", "pydefect, finite-size charge corrections, 23 runs: 2 to 3 s each on 4 vCPUs (AMD EPYC), summing to 47 s.", "Its runs, timed or not, include those on the perfect crystal, and the semilocal search for the defect's structures."]}}